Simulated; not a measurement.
{"formula": "Cr2IrB2", "space_group": "Cmcm", "property": "Bader charges", "method": {"name": "r²SCAN, with Bader's analysis of the density", "program": "our DFT code", "known_error": "In our tests on over 100 crystals, our DFT code's and VASP's mean charges of an element differed by 0.01 e in the median, and by about 0.3 e at most, in perchlorates, where our DFT code's match a calculation with all the electrons."}, "notes": ["Sites are numbered by element in the order of the structure's list, and are given only where an element's atoms differ by 0.05 e or more.", "A Bader charge is not an oxidation state: in a salt it's usually smaller, and in an alloy it also counts how the atoms share the space.", "Our own script averages the atoms' charges, and gives any maximum of the density on a bond between two like atoms of a non-metal or metalloid to those atoms.", "Electrons between the atoms, as in an electride, count as an atom's unless the density has a maximum there.", "The values leave out spin–orbit coupling.", "The remaining notes are on the crystal's structure and ground state.", "r²SCAN puts the magnetic metals Cr, Fe and Co too low in energy beside many of their compounds, so one that has been made can seem unstable, most of all where that element is among its competing phases.", "A non-collinear magnetic order, of which none was calculated, may be lower.", "r²SCAN can give a metal moments that are too large, or that the real one lacks, and can choose the wrong order."], "structure": {"cell": {"a": 2.948, "b": 10.011, "c": 13.476}, "sites": [["Cr", "4c", 0, 0.0072, 0.25], ["Cr", "4c", 0, 0.7376, 0.25], ["Cr", "8f", 0, 0.17, 0.5578], ["Ir", "8f", 0, 0.4406, 0.5922], ["B", "8f", 0, 0.2023, 0.1326], ["B", "8f", 0, 0.367, 0.1804]], "relaxed_in": "r²SCAN", "starting_structure": "a calculated one from the Materials Project"}, "values": {"mean_charges_e": {"Cr": 0.97, "Ir": -0.9, "B": -0.52}, "charges_of_unlike_sites_e": {"Cr1": 1.08, "Cr2": 0.85, "Cr3": 0.97, "B1": -0.45, "B2": -0.59}, "mean_basin_volumes_Å3": {"Cr": 8.8, "Ir": 17.0, "B": 7.5}}, "ground_state": {"method": "r²SCAN", "program": "our DFT code", "energy_above_hull_meV_per_atom": 2, "magnetic_order": "antiferromagnetic"}, "run_times": {"this_property": ["Our DFT code, r²SCAN single point with Bader charges (40 atoms, 216 k-points, spin-polarised): 2.9 min on 16 vCPUs (AMD EPYC)."]}}